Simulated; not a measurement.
{"formula": "Sr3Pd4Al2", "space_group": "C2/m", "property": "optical response and colour of a metal", "method": {"name": "r²SCAN", "program": "dft", "known_error": "In our tests on 21 metals, its reflectance near 633 nm missed the measured one by 4 percentage points in the median, but by 19 to 28 in copper, TiN and AuAl₂, and in an earlier test by 38 in VN."}, "notes": ["The spectrum is that of independent particles, without local fields or spin–orbit coupling. The free electrons' damping isn't calculated, but taken as 0.1 eV. The transitions between bands are smeared by 0.1 eV, and their lifetimes, which would smooth peaks and dips, are left out.", "A reflectance is a flat surface's at normal incidence, and the colour is that of its mirror reflection in daylight. They and ε are means over polarisations. The film is free-standing and has that mean ε, and the sunlight is AM1.5G. The sphere is far smaller than the wavelength, and a value for a range is a mean over photon energy.", "The lowest plasmon is taken as the first energy at which ε₁ rises through zero with an ε₂ under 2, or under 5 if that zero is sharp. The strongest peak of energy loss can lie far higher."], "values": {"unscreened_plasma_energy_of_free_electrons_eV": 4.11, "least_unscreened_plasma_energy_over_polarisations_eV": 2.36, "polarisation_of_plasmon_and_onset": "in the direction in which the crystal conducts best", "lowest_plasmon_eV": 6.93, "interband_onset_eV": null, "reflectance_percent": {"450 nm": 44, "550 nm": 55, "633 nm": 66, "650 nm": 68}, "permittivity_at_633_nm": {"ε1": -7.2, "ε2": 7.2}, "interband_ε2": {"0.5 eV": 76, "0.75 eV": 51, "1 eV": 31, "1.25 eV": 17, "1.5 eV": 11, "2 eV": 6.8, "3 eV": 5.8, "5 eV": 3.7}, "plasmonic_quality_−ε1/ε2_at_633_nm": 1.0, "colour_CIELAB": {"L*": 80, "a*": 4, "b*": 12, "C*": 13}, "sunlight_absorbed_by_an_opaque_piece_percent": 36, "daylight_through_a_10_nm_film_percent": 50, "width_of_hyperbolic_range_eV": 0.0, "absorption_of_a_small_sphere_in_water_um2_per_um3": {"400 to 700 nm": 34, "700 to 1350 nm": 5.0}, "mean_interband_ε2_from_800_to_2500_nm": 34}, "structure": {"cell": {"a": 11.274, "b": 4.294, "c": 8.918, "beta": 100.87}, "sites": [["Sr", "2a", 0, 0, 0], ["Sr", "4i", 0.3797, 0, 0.6157], ["Pd", "4i", 0.0951, 0, 0.6461], ["Pd", "4i", 0.2701, 0, 0.9117], ["Al", "4i", 0.319, 0, 0.2076]], "relaxed_in": "r²SCAN", "starting_structure": "a calculated one from the Alexandria database"}, "ground_state": {"method": "r²SCAN", "program": "dft", "energy_above_hull_meV_per_atom": 8, "magnetic_order": "none"}, "notes_on_the_results": {"notes": ["The free electrons' plasma energy is 4.11 eV (5.5 along b, 3.9 at 28° from c and 2.4 at 18° from a). The plasmon is given for light polarised in the direction in which the crystal conducts best. With the transitions between bands, the lowest plasmon lies at 6.93 eV, where that polarisation's ε₁ rises through zero and ε₂, with the free electrons' part, is 1.8.", "For light polarised in the direction in which the crystal conducts best, the ε₂ of the transitions between bands is already over 1 at 0.3 eV, the lowest energy that is looked at, so no onset is given. A clear window, in which it stays under 1 just above the plasmon, is looked for only where the plasmon lies under 5 eV.", "At 633 nm, by axis, ε is −12 + 5.7i along b, −9.4 + 5.4i at 30° from c and −0.40 + 10i at 19° from a. Depending on the polarisation, the reflectance runs from 44 to 80%, a contrast of 36 points.", "The absorption of a small sphere of it in water has no strong, clear peak between 0.5 and 5 eV, but rises to 92 μm² per μm³ by 5 eV. The sphere's plasmon needs ε₁ near −3.5 and a small ε₂.", "From 2.19 eV to 4.19 eV, ε₁ is negative for one polarisation and positive for another, and that is the widest of several such stretches. But to count as hyperbolic it has to be larger in size than ε₂ in both, and no such range is 0.05 eV wide. Within that stretch it comes nearest at 3.44 eV, where ε is −2.7 + 6.0i at 40° from c and 2.8 + 6.4i at 29° from a."]}, "run_times": {"this_property": ["r²SCAN single point with independent-particle optics (9 atoms, 300 k-points, 151 bands, k·p interpolation between the k-points): 3.2 min on 4 vCPUs (AMD EPYC)."]}}